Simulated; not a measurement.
{"formula": "BaSb2B4O12", "space_group": "C2/c", "property": "surface energy and band edges", "of": {"face": "(0 0 1)", "termination": "half a plane of Sb, with O at 0.68 Å beneath it as cut"}, "method": {"name": "r²SCAN on a slab, with HSE06 for the band edges that are marked so", "program": "dft", "known_error": "In our tests on ten faces, ionisation energies were on average 0.4 eV off in HSE06 and 0.8 in r²SCAN, and up to 1.1 and 1.7 too low (MgO), and seven faces' affinities 0.3 and 0.4 eV off on average, and up to 0.9 and 1.2; the surface energy is untested."}, "notes": ["The band edges are the crystal's own, and leave out the face's states in the gap.", "The cut leaves half of one plane on each side, and a face that ends in a whole plane can have very different values.", "The slab is bare and stoichiometric. A learned potential (PET-OMat) chose its cut and starting positions, from which r²SCAN relaxed it, with its middle held. A reconstruction may have been missed.", "The values leave out spin–orbit coupling.", "The remaining notes are on the crystal's structure and ground state.", "The gap in r²SCAN is typically 20 to 30% too narrow, by our tests."], "caution": "Some of these results are doubtful; see the notes after them.", "structure": {"cell": {"a": 6.982, "b": 11.857, "c": 11.108, "beta": 102.64}, "sites": [["Ba", "4e", 0, 0.5339, 0.25], ["Sb", "4c", 0.25, 0.25, 0], ["Sb", "4e", 0, 0.1924, 0.25], ["B", "8f", 0.1175, 0.0273, 0.8915], ["B", "8f", 0.1482, 0.1719, 0.6203], ["O", "8f", 0.0279, 0.2617, 0.5872], ["O", "8f", 0.0768, 0.0621, 0.6232], ["O", "8f", 0.1531, 0.3186, 0.3423], ["O", "8f", 0.1627, 0.0768, 0.3543], ["O", "8f", 0.1939, 0.1824, 0.1486], ["O", "8f", 0.2255, 0.4049, 0.0624]], "relaxed_in": "r²SCAN", "starting_structure": "a measured one from the Crystallography Open Database", "slab": {"atoms": 152, "thickness_A": 21.7, "surface_cell": {"a": 6.88, "b": 12.03, "gamma": 91.0}}}, "values": {"surface_energy_J_per_m2": 1.33, "ionisation_energy_eV": 7.21, "electron_affinity_eV": 2.87, "ionisation_energy_hse06_eV": 8.05, "electron_affinity_hse06_eV": 2.57, "gap_at_face_eV": 2.26, "filled_surface_states_above_valence_top_eV": 1.58, "empty_surface_states_below_conduction_bottom_eV": 0.49, "tensile_surface_stress_averaged_over_directions_N_per_m": -0.3, "outer_atoms_move_out_from_slab_middle_A": {"Sb": 0.01}}, "ground_state": {"method": "r²SCAN", "program": "dft", "energy_above_hull_meV_per_atom": 0, "magnetic_order": "none"}, "notes_on_the_results": {"notes": ["The cut breaks 7.2 Sb–O (1.95 to 1.98 Å) bonds per nm², besides 4.8 Ba–O (3.56 Å) contacts, for the two new faces together.", "Another cut of this face, which the learned potential puts about as low or lower, wasn't calculated to the end or failed a check."]}, "run_times": {"this_property": ["The learned potential PET-OMat, first guess at the structure, which DFT may not use (38 atoms): 8 s on 4 vCPUs (Intel Xeon).", "The learned potential PET-OMat, screening and relaxations of candidate slabs, 4 runs: from 3.8 min (at most 128 atoms, 1 face) to 16 min (at most 128 atoms, 9 faces) on 16 vCPUs (AMD EPYC), summing to 36 min.", "r²SCAN relaxation in a fixed cell, 6 runs (cell with vacuum): from 47 s (76 atoms, 6 k-points, 12 steps) to 3.2 min (228 atoms, 4 k-points, 8 steps) on 16 vCPUs (AMD EPYC), summing to 11 min.", "r²SCAN single point, 15 runs: from 12 s (38 atoms, 32 k-points) to 9.6 min (152 atoms, 40 k-points, cell with vacuum) on 16 vCPUs, summing to 24 min.", "r²SCAN single point with band energies, 3 runs (cell with vacuum): from 1.9 min (114 atoms, 15 k-points, bands at 17 k-points) to 4.8 min (228 atoms, 4 k-points, bands at 12 k-points) on 16 vCPUs (AMD EPYC), summing to 9.6 min.", "r²SCAN single point with band energies, 2 runs (38 atoms, bands at 1 k-point): 11 s (12 k-points) and 13 s (18 k-points) on 4 vCPUs (AMD EPYC).", "HSE06 single point (38 atoms, 12 k-points): 20 s on 16 vCPUs (AMD EPYC).", "HSE06 single point, 3 runs (cell with vacuum): from 63 s (76 atoms, 2 k-points) to 9.6 min (152 atoms, 4 k-points) on 16 vCPUs (AMD EPYC), summing to 13 min.", "Together these used 25 vCPU-hours.", "These runs were for 4 cuts of its faces together."]}}